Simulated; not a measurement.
{"formula": "ZrPtAl", "space_group": "Pnma", "property": "Bader charges", "method": {"name": "r²SCAN, with Bader's analysis of the density", "program": "our DFT code", "known_error": "In our tests on over 100 crystals, our DFT code's and VASP's mean charges of an element differed by 0.01 e in the median, and by about 0.3 e at most, in perchlorates, where our DFT code's match a calculation with all the electrons."}, "notes": ["A Bader charge is not an oxidation state: in a salt it's usually smaller, and in an alloy it also counts how the atoms share the space.", "Our own script averages the atoms' charges, and gives any maximum of the density on a bond between two like atoms of a non-metal or metalloid to those atoms.", "Electrons between the atoms, as in an electride, count as an atom's unless the density has a maximum there.", "The values leave out spin–orbit coupling."], "structure": {"cell": {"a": 6.725, "b": 4.189, "c": 7.549}, "sites": [["Zr", "4c", 0.0137, 0.25, 0.1861], ["Pt", "4c", 0.2647, 0.25, 0.8984], ["Al", "4c", 0.1506, 0.25, 0.5723]], "relaxed_in": "r²SCAN", "starting_structure": "a calculated one from the Alexandria database"}, "values": {"mean_charges_e": {"Zr": 1.71, "Pt": -3.45, "Al": 1.75}, "mean_basin_volumes_Å3": {"Zr": 14.1, "Pt": 31.8, "Al": 7.2}}, "ground_state": {"method": "r²SCAN", "program": "our DFT code", "energy_above_hull_meV_per_atom": 9, "magnetic_order": "none"}, "notes_on_the_results": {"notes": ["The remaining notes are on the crystal's structure and ground state.", "The crystal lies 9 meV per atom above another structure of this formula, one from the Materials Project in space group P-62c."]}, "run_times": {"this_property": ["Our DFT code, r²SCAN single point with Bader charges (12 atoms, 432 k-points): 15 s on 16 vCPUs (AMD EPYC)."]}}